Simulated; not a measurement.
{"formula": "Ti3SiN", "space_group": "Cmcm", "property": "dilute substitutional solute", "of": {"solute": "Ag"}, "method": {"name": "r²SCAN supercell, relaxed in a fixed cell and corrected for its strain", "program": "dft", "known_error": "In pure non-magnetic metals, plain r²SCAN missed 22 measured heats of solution by 0.13 eV on average and up to 0.5, 32 changes of volume by 0.6 Å³ and up to 3.8, with transition metals' the worst, and 18 bindings with a vacancy by 0.07 eV and up to 0.2, and all three heats at saturation were 0.3 to 0.7 eV too high; no compound was checked."}, "notes": ["One atom of Ag took the place of one of Si or Ti or N in a supercell of 60 atoms that repeats every 9.4 Å, and the atoms were relaxed in the fixed cell. Each of four unlike sites was calculated.", "An element's sites are numbered in the order in which the structure lists them."], "caution": "Some of these results are doubtful; see the notes after them.", "values": {"replaces": "Si", "heat_of_solution_from_its_element_eV": 0.61, "chemical_potential_of_the_replaced_atom_for_that_heat_from_its_element_eV": -2.0, "heat_of_solution_at_saturation_eV": 0.64, "change_of_volume_Å3_per_solute_atom": 6.2}, "structure": {"cell": {"a": 3.123, "b": 10.369, "c": 8.037}, "sites": [["Ti", "4c", 0, 0.0503, 0.25], ["Ti", "8f", 0, 0.37, 0.0483], ["Si", "4c", 0, 0.7458, 0.25], ["N", "4a", 0, 0, 0]], "relaxed_in": "r²SCAN", "starting_structure": "a calculated one, made by putting other elements into a structure from the Materials Project or the Crystallography Open Database and relaxing it with the learned potential PET-OMat"}, "ground_state": {"method": "r²SCAN", "program": "dft", "energy_above_hull_meV_per_atom": 0, "magnetic_order": "none"}, "notes_on_the_results": {"notes": ["Its heat of solution on Si is 0.61 eV, counted from fcc Ag (space group Fm-3m). That is for the growth of the host that favours the solute most, with a chemical potential, counted from the element at 0 K, of −2.00 eV for Si, in equilibrium with solid Ti₂N from the Materials Project and solid Ti₅Si₃ from the Materials Project. The heat would be 2.75 eV on Ti2, 2.97 eV on Ti1 and 4.93 eV on N, in the growth that favours each. So those differences needn't be site preferences. The Ag prefers the site of Si to that of Ti2 by 2.90 eV where the host is grown poorest in Si or N, and the site of Si to that of Ti2 by 1.01 eV where it is poorest in Ti. At saturation the heat on Si is 0.64 eV, with chemical potentials, counted from the elements at 0 K, of −0.02 eV for Ag and −2.00 eV for Si, in equilibrium with solid Ti₂N from the Materials Project and solid TiAg from the Materials Project. The higher the heat at saturation, the less dissolves.", "With the Ag on Si, relaxing moves the nearest atoms: 8 Ti by 0.09 Å outwards on average. The Ag stays on the site, and as nearest neighbours has 8 Ti at 2.66 to 2.78 Å and 2 Si at 3.05 Å. By the cell's stress and the host's bulk modulus, each atom of Ag would swell the crystal by 6.2 Å³, or 48% of a mean atom's volume. For the fixed cell's strain, 0.02 eV has been taken off its energy there. The Ag has next to no moment.", "On Ti2 the Ag would change the volume by +4.0 Å³, and has 2 N at 2.48 Å, 3 Si at 2.51 to 2.67 Å and 2 Ti at 2.86 Å. On Ti1 it would change the volume by +4.5 Å³, and has 2 N at 2.27 Å and 2 Si at 2.55 Å. On N it would change the volume by +21.3 Å³, ends 0.86 Å off the site, and has 3 Ti at 2.27 to 2.33 Å and 1 Si at 2.55 Å.", "No site between the atoms was calculated. Each cell was relaxed again after the Ag had been pushed 0.3 Å off its place, so that no symmetry could hold it. That lowered the cell's energy by 0.39 eV for the lone Ag on N, and the results above are for that form. A lower form may still have been missed. Zero-point motion and the entropy of vibrations are left out."]}, "run_times": {"this_property": ["Choice of a supercell: 4 s on 16 vCPUs (AMD EPYC).", "r²SCAN single point, 13 runs: from 11 s (10 atoms, 1,080 k-points) to 4.8 min (60 atoms, 180 k-points) on 16 vCPUs (Intel Xeon), summing to 24 min.", "r²SCAN relaxation in a fixed cell, 13 runs (60 atoms, 3×3×3 k-mesh): from 41 s (4 steps) to 3.5 min (9 steps) on 16 vCPUs, summing to 20 min.", "Together these used 12 vCPU-hours.", "Its runs, timed or not, include those on the perfect crystal, but not any shared ones behind its elements' energies and its competing phases."]}}